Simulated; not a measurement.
{"formula": "ErCu2In", "space_group": "Fm-3m", "property": "optical response and colour of a metal", "method": {"name": "r²SCAN", "program": "our DFT code", "known_error": "In our tests on 21 metals, its reflectance near 633 nm missed the measured one by 4 percentage points in the median, but by 19 to 28 in copper, TiN and AuAl₂, and in an earlier test by 38 in VN."}, "notes": ["The spectrum is that of independent particles, without local fields or spin–orbit coupling. The free electrons' damping isn't calculated, but taken as 0.1 eV. The transitions between bands are smeared by 0.1 eV, and their lifetimes, which would smooth peaks and dips, are left out.", "A reflectance is a flat surface's at normal incidence, and the colour is that of its mirror reflection in daylight. They and ε are means over polarisations. The film is free-standing and has that mean ε, and the sunlight is AM1.5G. The sphere is far smaller than the wavelength, and a value for a range is a mean over photon energy. The dip is the lowest clear local minimum from 390 to 750 nm, and its place is only rough.", "r²SCAN puts the filled d bands of Cu too high, so any transitions from them begin too low, in a true metal by some tenths of an eV. The 4f electrons of Er are held in the core, so every transition from or to them is missing.", "The lowest plasmon is taken as the first energy at which ε₁ rises through zero with an ε₂ under 2, or under 5 if that zero is sharp. The strongest peak of energy loss can lie far higher. Over 8 eV ε₁ often grazes zero, so the plasmon can be many eV wide, and another zero could have counted. Its energy hasn't been tested against measurement.", "The remaining notes are on the crystal's structure and ground state.", "Er is calculated as trivalent, with its 4f electrons held in the core, so their moment and levels are left out. Its PAW file is pslibrary's, regenerated with an added f projector that was set by agreement with VASP."], "structure": {"cell": {"a": 6.533}, "sites": [["Er", "4a", 0, 0, 0], ["Cu", "8c", 0.25, 0.25, 0.25], ["In", "4b", 0.5, 0.5, 0.5]], "relaxed_in": "r²SCAN", "starting_structure": "a measured one from the Crystallography Open Database"}, "values": {"unscreened_plasma_energy_of_free_electrons_eV": 5.16, "lowest_plasmon_eV": 13.54, "interband_onset_eV": null, "reflectance_percent": {"450 nm": 41, "550 nm": 53, "633 nm": 49, "650 nm": 50}, "permittivity_at_633_nm": {"ε1": 0.98, "ε2": 16}, "dip_in_reflectance": {"wavelength_nm": 440, "reflectance_percent": 40}, "interband_ε2": {"0.5 eV": 17, "0.75 eV": 15, "1 eV": 26, "1.25 eV": 24, "1.5 eV": 20, "2 eV": 16, "3 eV": 14, "5 eV": 9.1}, "colour_CIELAB": {"L*": 77, "a*": -6, "b*": 8, "C*": 10}, "sunlight_absorbed_by_an_opaque_piece_percent": 44, "daylight_through_a_10_nm_film_percent": 26, "absorption_of_a_small_sphere_in_water_um2_per_um3": {"400 to 700 nm": 17, "700 to 1350 nm": 6.5}, "mean_interband_ε2_from_800_to_2500_nm": 21}, "ground_state": {"method": "r²SCAN", "program": "our DFT code", "energy_above_hull_meV_per_atom": 32, "magnetic_order_without_4f_moments": "none"}, "notes_on_the_results": {"notes": ["The mean ε₁ first rises through zero at 1.89 eV, but with an ε₂ of 16 that is too damped to count as a plasmon. The lowest zero that is sharp, or has little loss, is the plasmon at 13.54 eV.", "Up to 8 eV, the mean ε₂ of the transitions between bands has local peaks of 27 at 1.1 eV and 14 at 3.0 eV. It is already over 1 at 0.3 eV, the lowest energy that is looked at, so no onset is given. A clear window, in which it stays under 1 just above the plasmon, is looked for only where the plasmon lies under 5 eV.", "Between 0.5 and 5 eV, a small sphere of it in water absorbs with its most prominent peak at 2.68 eV, where its cross-section for each volume is 26 μm² per μm³ and ε is −0.67 + 10i. By 5 eV that cross-section has risen further, to 58. The sphere's plasmon needs ε₁ near −3.5 and a small ε₂."]}, "run_times": {"this_property": ["Our DFT code, r²SCAN single point with independent-particle optics (4 atoms, 1,024 k-points, 27 empty bands): 94 s on 4 vCPUs (AMD EPYC)."]}}